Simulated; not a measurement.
{"formula": "Eu2SiSe4", "space_group": "P2_1/m", "property": "Mössbauer parameters", "of": {"nucleus": "151Eu"}, "method": {"name": "r²SCAN+rVV10", "program": "dft", "known_error": "In our tests its isomer shifts missed 26 measured ones by 1.3 mm/s on average, of a range of 14."}, "notes": ["The parameters are for atoms at rest. Velocities are for the γ ray of 21.54 keV. The coupling is eQVzz, for the ground level's tabulated quadrupole moment Q of +903 mb (Stone, IAEA, INDC(NDS)-0833, 2021). A site's number counts its element's sites in the structure's order.", "The isomer shift is against EuF₃, from the density at the nucleus by a straight line that is fitted to the measured shifts of 26 sites. It spreads the shifts of Eu(II) about half as widely again as they are measured. For Eu(III) it has held only in oxides and a fluoride. Beside Cl and Br, r²SCAN left that ion partly divalent, and its shift 4 mm/s too low. We haven't compared this nucleus's calculated couplings with measured ones.", "Spin–orbit coupling is left out, which can move the gradients at and beside Eu. In our tests it moved some heavy elements' by next to nothing, and Bi's in Bi₂Se₃ by over half.", "The gradients are those of the magnetic state, whose order, uneven filling of the orbitals or slight distortion can give a site a gradient or an asymmetry that the structure's symmetry forbids.", "The line was fitted to shifts from −13.6 to +0.8 mm/s, so one outside that range may be further off.", "The remaining notes are on the crystal's structure and ground state.", "r²SCAN can make the volume of a compound of divalent Eu 5% too small.", "r²SCAN puts europium's filled 4f states too high, so the real gap may be much wider than r²SCAN's.", "r²SCAN+rVV10 can choose the wrong magnetic order, or give one to a crystal that really has none."], "caution": "The crystal's structure or ground state is in some doubt; see the notes after the results.", "values": {"sites": {"Eu1": {"isomer_shift_mm_per_s": -12.9, "quadrupole_coupling_mm_per_s": -10.33, "Vzz_1e21_V_per_m2": -8.22, "asymmetry": 0.67, "Vzz_axis": "at 32° to its shortest bond (to Se)"}, "Eu2": {"isomer_shift_mm_per_s": -13.8, "quadrupole_coupling_mm_per_s": -6.81, "Vzz_1e21_V_per_m2": -5.42, "asymmetry": 0.39, "Vzz_axis": "at 32° to its shortest bond (to Se)"}}, "mean_isomer_shift_mm_per_s": -13.3}, "structure": {"cell": {"a": 6.822, "b": 6.859, "c": 8.308, "beta": 107.9}, "sites": [["Eu", "2e", 0.2262, 0.25, 0.0553], ["Eu", "2e", 0.2614, 0.25, 0.5662], ["Si", "2e", 0.7759, 0.25, 0.1984], ["Se", "2e", 0.5867, 0.25, 0.3806], ["Se", "2e", 0.6006, 0.25, 0.9188], ["Se", "4f", 0.0022, 0.0046, 0.7414]], "relaxed_in": "r²SCAN+rVV10", "starting_structure": "a calculated one from the Open Quantum Materials Database"}, "ground_state": {"method": "r²SCAN+rVV10", "program": "dft", "energy_above_hull_meV_per_atom": 60, "magnetic_order": "ferromagnetic", "kind_of_order_is_decided_in_this_method": false}, "notes_on_the_results": {"notes": ["No hyperfine field is given, since in our tests at Eu and Gd its contact part was 3 to 8 times the whole measured field.", "The remaining notes are on the crystal's structure and ground state.", "Learned potentials relaxed some other structures of this formula and put them higher, and DFT didn't calculate them, so one may still be lower.", "The magnetic order is undecided, since the lowest states are too close to rank with confidence.", "The gap depends on the order: in r²SCAN+rVV10 and on the same k-points, another state, with opposed spins and no net moment, has a gap that is 0.18 eV wider."]}, "run_times": {"this_property": ["r²SCAN+rVV10 single point with electric field gradients (14 atoms, 120 k-points, spin-polarised): 50 s on 16 vCPUs (AMD EPYC)."]}}